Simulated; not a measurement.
{"formula": "EuSn2P2", "space_group": "R-3m", "property": "optical response and colour of a metal", "method": {"name": "r²SCAN+rVV10", "program": "dft", "known_error": "In our tests on 21 metals, its reflectance near 633 nm missed the measured one by 4 percentage points in the median, but by 19 to 28 in copper, TiN and AuAl₂, and in an earlier test by 38 in VN."}, "notes": ["The spectrum is that of independent particles, without local fields or spin–orbit coupling. The free electrons' damping isn't calculated, but taken as 0.1 eV. The transitions between bands are smeared by 0.1 eV, and their lifetimes, which would smooth peaks and dips, are left out.", "A reflectance is a flat surface's at normal incidence, and the colour is that of its mirror reflection in daylight. They and ε are means over polarisations. The film is free-standing and has that mean ε, and the sunlight is AM1.5G. The sphere is far smaller than the wavelength, and a value for a range is a mean over photon energy. The dip is the lowest clear local minimum from 390 to 750 nm, and its place is only rough.", "These are the figures of the magnetic order that is given, and can change much with that order. The plasma energy and colour can be far off if the moments are false. r²SCAN+rVV10 misplaces the f levels of Eu, so the transitions from or to them are unreliable.", "The remaining notes are on the crystal's structure and ground state.", "r²SCAN can make the volume of a compound of divalent Eu 5% too small."], "caution": "Some of these results are doubtful; see the notes after them.", "values": {"unscreened_plasma_energy_of_free_electrons_eV": null, "polarisation_of_plasmon_and_onset": "none, as they are those of the mean ε", "lowest_plasmon_eV": null, "interband_onset_eV": null, "reflectance_percent": {"450 nm": 48, "550 nm": 43, "633 nm": 43, "650 nm": 43}, "permittivity_at_633_nm": {"ε1": 13, "ε2": 14}, "dip_in_reflectance": {"wavelength_nm": 560, "reflectance_percent": 42}, "interband_ε2": {"0.5 eV": 11, "0.75 eV": 16, "1 eV": 13, "1.25 eV": 15, "1.5 eV": 17, "2 eV": 14, "3 eV": 19, "5 eV": 10}, "colour_CIELAB": {"L*": 72, "a*": 0, "b*": -5, "C*": 5}, "sunlight_absorbed_by_an_opaque_piece_percent": 54, "daylight_through_a_10_nm_film_percent": 28, "width_of_hyperbolic_range_eV": 0.0, "absorption_of_a_small_sphere_in_water_um2_per_um3": {"400 to 700 nm": 7.7, "700 to 1350 nm": 3.4}, "mean_interband_ε2_from_800_to_2500_nm": 15}, "structure": {"cell": {"a": 4.088, "c": 25.778}, "sites": [["Eu", "3a", 0, 0, 0], ["Sn", "6c", 0, 0, 0.212], ["P", "6c", 0, 0, 0.4037]], "relaxed_in": "r²SCAN+rVV10", "starting_structure": "a calculated one from the Alexandria database"}, "ground_state": {"method": "r²SCAN+rVV10", "program": "dft", "energy_above_hull_meV_per_atom": 0, "magnetic_order": "ferromagnetic", "kind_of_order_is_decided_in_this_method": false}, "notes_on_the_results": {"notes": ["In this method it is a semimetal, whose few free carriers depend on how the Fermi level is smeared. Their plasma energy comes out about 1.3 eV (1.5 across c and 0.7 along c), which is too rough to count as a value, and the plasmon gets none either.", "Up to 8 eV, the mean ε₂ of the transitions between bands has local peaks of 17 at 1.4 eV and 23 at 3.7 eV. It is already over 1 at 0.3 eV, the lowest energy that is looked at, so no onset is given.", "At 633 nm, depending on the polarisation, it reflects 45% across c and 39% along c, a contrast of 5 points by the unrounded values.", "The absorption of a small sphere of it in water has no strong, clear peak between 0.5 and 5 eV, but rises to 37 μm² per μm³ by 5 eV. The sphere's plasmon needs ε₁ near −3.5 and a small ε₂.", "From 3.58 eV to 4.22 eV, ε₁ is negative for one polarisation and positive for another. But to count as hyperbolic it has to be larger in size than ε₂ in both, and no such range is 0.05 eV wide. Within that stretch it comes nearest at 3.83 eV, where ε is −4.7 + 22i across c and 5.3 + 25i along c.", "The remaining notes are on the crystal's structure and ground state.", "The magnetic order is undecided, since the lowest states are too close to rank with confidence.", "r²SCAN puts europium's filled 4f states too high, which often closes a gap, and then makes its magnetic order unreliable. In that functional the crystal's electrons nearly fill whole bands, so the real one may well be a semiconductor.", "Spin–orbit coupling takes the ground state's density of states at the Fermi level from 0.11 to 0.15 per eV per atom.", "r²SCAN+rVV10 can choose the wrong magnetic order in a metal."]}, "run_times": {"this_property": ["r²SCAN+rVV10 single point with independent-particle optics (5 atoms, 722 k-points, 361-point k-mesh for the optics, 80 bands, k·p interpolation between the k-points, spin-polarised): 1.8 min on 4 vCPUs (Intel Xeon)."]}}